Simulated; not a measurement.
{"formula": "TlPuO4", "space_group": "P2_1/c", "property": "magnetic ordering temperature, exchange couplings and magnons", "method": {"name": "r²SCAN+U (U = 1 eV on Pu) fit to collinear orders' energies, with a classical Monte Carlo", "program": "The DFT code and UppASD 6.0.2", "known_error": "Our tests had too few crystals with such spins to give its error."}, "notes": ["These values belong to the calculated collinear order, which may well not be the real one, and another order would have others.", "The couplings are from the energies of collinear orders, with the relaxed crystal held. 18 runs were made, in cells of up to 24 atoms. The k-meshes have 24 to 48 points.", "The Curie–Weiss temperature is much rougher than an ordering temperature, and can have the wrong sign where couplings compete.", "With the same couplings, quantum spins S would have mean-field and Curie–Weiss temperatures (S + 1)/S times as large as these classical ones.", "With a U the couplings and magnons may still be too strong. Classical spins order too low, which can hide that in the temperature.", "The remaining notes are on the crystal's structure and ground state.", "With spin–orbit coupling a gap in r²SCAN+U is usually too narrow, so it needn't be nearer the real one than the gap without.", "r²SCAN+U can choose the wrong magnetic order, or give one to a crystal that really has none."], "caution": "Some of these results are doubtful; see the notes after them.", "structure": {"cell": {"a": 6.217, "b": 5.861, "c": 5.532, "beta": 93.57}, "sites": [["Tl", "2a", 0, 0, 0], ["Pu", "2d", 0.5, 0, 0.5], ["O", "4e", 0.2236, 0.094, 0.5213], ["O", "4e", 0.4122, 0.6685, 0.7115]], "relaxed_in": "r²SCAN+U (U = 1 eV on Pu)", "starting_structure": "a calculated one from the Alexandria database"}, "values": {"neel_temperature_K": null}, "ground_state": {"method": "r²SCAN+U", "program": "dft", "energy_above_hull_meV_per_atom": 212, "magnetic_order": "antiferromagnetic"}, "notes_on_the_results": {"notes": ["Because of the f moments of Pu, none of the figures below is given as a value.", "They are fitted to E = −Σ J e·e over pairs of unit vectors, so a positive J favours parallel spins. There are 7 couplings, out to 8.1 Å, which take in those of longer bonds. Of the couplings, 5 are too small to tell from none, and taken as none. The fit has no separate term for 2 bonds within that reach, the shortest at 7.55 Å, so their couplings are either missing or taken in by others. The fit misses the energies by 0.09 meV per spin, where those energies span 5.9 meV per spin. So large a misfit could hide weak couplings that matter, so the results are rough. The spins are Pu 1.0 μB, by the orders' net moments. Spin–orbit coupling is left out, and the functional describes the f moments of Pu badly, so what follows may be far from the truth.", "The chief couplings in meV, each with the first atom's number of such neighbours and how their spins lie: Pu–Pu −1.41 (4 at 4.03 Å, opposed), −0.08 (2 at 6.22 Å, parallel).", "All of one atom's couplings add up to: Pu +5.48 meV. In such a sum each counts as positive where it favours this order. In the model, parallel spins lie 5.6 meV per spin above this order, with the structure held.", "Cooled in UppASD, the model ends in another collinear order, 0.15 meV per spin below this order. That gain is 5.3% of the cooled state's energy. In that state the Pu–Pu pairs at 6.22 Å that are parallel in this order have a mean cosine of −1.00. The gain is under twice what the fit misses its own energies by, so it doesn't show which state is really lower.", "In a classical Monte Carlo (UppASD) the cooled state orders at 13 K, against 22 K in mean field. That state isn't the collinear order that was calculated. The Curie–Weiss temperature is −22 K for these classical spins.", "The remaining notes are on the crystal's structure and ground state.", "The ground state's moments on plutonium are the spins alone, without the orbital moments that spin–orbit coupling brings. The real moments on plutonium, and their order, may be quite different, or they may vanish."]}, "run_times": {"this_property": ["r²SCAN+U single point, 14 runs (spin-polarised): from 64 s (12 atoms, 48 k-points) to 4.1 min (24 atoms, 24 k-points) on 4 vCPUs (Intel Xeon), summing to 42 min.", "r²SCAN+U single point, 4 runs (24 atoms, spin-polarised): from 14 s to 48 s (both of those: 3×3×3 k-mesh) on 16 vCPUs, summing to 2.0 min.", "UppASD, classical Heisenberg Monte Carlo temperature scan with the model's ground state (2 spins and 6 couplings per cell, supercells of some thousands of spins): 28 s on 16 vCPUs (AMD EPYC).", "Together these used 3.4 vCPU-hours."]}}